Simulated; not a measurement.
{"formula": "Ca2ZnO3", "space_group": "Cmc2_1", "property": "dielectric response", "method": {"name": "r²SCAN perturbation theory, at 0 K", "program": "dft", "known_error": "In our tests against measurements, in r²SCAN, electronic permittivities of main-group and closed-shell compounds were typically 4% too high (65 crystals), and static ones under 20 were 4% off (85, mostly measured at room temperature)."}, "notes": ["The indices and the reflectance, at normal incidence, hold well below the gap and above the vibrations, and the polarisability is by Clausius and Mossotti's relation. A single permittivity is a mean over directions, and the single index and the reflectance follow from the mean electronic permittivity. The principal indices are listed lowest first, and the birefringence is their spread.", "Tensors have x along a and y in the plane of a and b, and a Born tensor is that of the atom at its site's listed position, with a row for each direction of the field. An element's sites are numbered in the structure's order.", "The listed frequencies are harmonic, at Γ and transverse, with each degenerate set given once. Stability away from Γ wasn't calculated.", "The static permittivity is for a cell that keeps its shape, so it leaves out any part from a piezoelectric strain.", "The remaining notes are on the crystal's structure and ground state.", "The gap in r²SCAN is typically 20 to 30% too narrow, by our tests."], "structure": {"cell": {"a": 11.246, "b": 6.483, "c": 4.83}, "sites": [["Ca", "8b", 0.1601, 0.1772, 0], ["Zn", "4a", 0, 0.3382, 0.4701], ["O", "4a", 0, 0.3683, 0.051], ["O", "8b", 0.1536, 0.1766, 0.5095]], "relaxed_in": "r²SCAN", "starting_structure": "a calculated one from the Alexandria database"}, "values": {"static_permittivity": 9.53, "electronic_permittivity": 3.41, "ionic_permittivity": 6.12, "refractive_index": 1.85, "principal_refractive_indices": [1.834, 1.849, 1.853], "birefringence": 0.019, "reflectance_below_the_gap": 0.088, "electronic_polarisability_Å3_per_formula_unit": 9.35, "static_permittivity_tensor": [[7.76, 0, 0], [0, 7.14, 0], [0, 0, 13.7]], "electronic_permittivity_tensor": [[3.42, 0, 0], [0, 3.36, 0], [0, 0, 3.43]], "born_charges_e": [{"site": "Ca", "mean": 2.21, "tensor": [[2.18, 0.01, -0.04], [-0.18, 2.13, 0.04], [-0.05, 0.04, 2.31]]}, {"site": "Zn", "mean": 1.99, "tensor": [[1.96, 0, 0], [0, 1.97, -0.02], [0, 0.04, 2.04]]}, {"site": "O1", "mean": -2.12, "tensor": [[-1.91, 0, 0], [0, -2.17, 0.06], [0, 0.11, -2.27]]}, {"site": "O2", "mean": -2.14, "tensor": [[-2.21, 0.06, -0.04], [0.19, -2.03, 0.02], [-0.08, 0.04, -2.2]]}], "infrared_active_frequencies_cm-1": [140, 153, 165, 175, 201, 215, 256, 262, 268, 275, 287, 301, 311, 333, 333, 362, 375, 378, 417, 420, 427, 464, 465, 543, 544], "permittivity_that_each_adds": [0.0, 0.07, 0.0, 0.03, 0.0, 0.07, 1.58, 0.0, 1.56, 0.05, 0.0, 0.17, 0.01, 0.01, 0.0, 0.55, 0.0, 0.93, 0.21, 0.28, 0.44, 0.1, 0.0, 0.0, 0.06], "other_optical_frequencies_cm-1": [127, 157, 201, 239, 315, 380, 386, 448], "highest_polar_longitudinal_frequency_cm-1": 610}, "ground_state": {"method": "r²SCAN", "program": "dft", "energy_above_hull_meV_per_atom": 100, "magnetic_order": "none"}, "notes_on_the_results": {"notes": ["Of the 6.12 that the ions add to the mean permittivity, 1.58 comes from the vibration at 256 cm⁻¹ (kinetic energy 41% O, 30% Ca and 29% Zn), 1.56 from that at 268 cm⁻¹ (46% Ca, 38% O and 16% Zn) and 0.93 from that at 378 cm⁻¹ (77% O and 22% Ca). The polar vibrations' mean frequency, weighted by what each adds and taken over inverse squares, is 300 cm⁻¹. That leaves out those under 201 cm⁻¹, which together add only 0.10.", "The lowest optical vibration's kinetic energy is 47% Zn, 36% Ca and 17% O, and the highest one's 96% O."]}, "run_times": {"this_property": ["r²SCAN DFPT Γ-point phonons, permittivity and Born charges with their ground state (12 atoms, 48 k-points, further k-points of its own for the field's response): 32 s on 16 vCPUs (AMD EPYC)."]}}